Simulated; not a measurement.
{"formula": "Hg3BeTe4", "space_group": "I-42m", "property": "electronic permittivity and Born charges", "method": {"name": "HSE06 perturbation theory, with the ions held, on the structure from r²SCAN+rVV10", "program": "dft", "known_error": "In our tests of HSE06 on 19 crystals without moments, the electronic permittivity was typically 2% from the measured one, and at worst 35% too low."}, "notes": ["The structure's stability wasn't tested in HSE06.", "The remaining notes are on the crystal's structure and ground state.", "The ground state's two gaps alone don't show whether spin–orbit coupling has inverted the bands.", "With spin–orbit coupling a gap in r²SCAN+rVV10 is usually too narrow, unless the bands are inverted, so it needn't be nearer the real one than the gap without."], "caution": "Some of these results are doubtful; see the notes after them.", "values": {"electronic_permittivity": null, "refractive_index": null, "principal_refractive_indices": null, "birefringence": null, "reflectance_below_the_gap": null, "electronic_polarisability_Å3_per_formula_unit": null, "electronic_permittivity_tensor": null, "born_charges_e": null}, "structure": {"cell": {"a": 6.3, "c": 12.514}, "sites": [["Hg", "2a", 0, 0, 0], ["Hg", "4d", 0, 0.5, 0.25], ["Be", "2b", 0, 0, 0.5], ["Te", "8i", 0.2239, 0.2239, 0.3861]], "relaxed_in": "r²SCAN+rVV10", "starting_structure": "a calculated one from the Alexandria database"}, "ground_state": {"method": "r²SCAN+rVV10", "program": "dft", "energy_above_hull_meV_per_atom": 14, "magnetic_order": "none"}, "notes_on_the_results": {"notes": ["The numbers that follow are only as calculated, and are too unsure to count as results. The response to a field didn't converge with the k-points of our usual mesh, and no finer one was run.", "Electronic permittivity ε∞, with the ions held: 9.38 in the plane of a and b and 9.09 along c, with a mean of 9.28. Well below the gap and above the vibrations, the mean gives a refractive index of 3.047, and the birefringence is 0.047, with the lower index for a field along c.", "Born charges in e, as means over directions: Hg1 +2.83 (principal values +2.51, +2.99 and +2.99), Hg2 +2.85, Be +1.45, Te −2.50 (principal values −2.77, −2.45 and −2.27).", "Where the gap without exact exchange is narrow or closed, as it is here, HSE06's electronic permittivity can be far off.", "Spin–orbit coupling more than halves the gap in r²SCAN+rVV10, so these values, which leave it out, may be far off.", "The remaining notes are on the crystal's structure and ground state.", "In r²SCAN+rVV10, a gap as narrow as this crystal's is often half the real one, or less."]}, "run_times": {"this_property": ["HSE06 single point (8 atoms, 32 k-points): 21 s on 16 vCPUs (AMD EPYC).", "HSE06 DFPT permittivity and Born charges with their ground state (8 atoms, 32 k-points): 18 min on 16 vCPUs (Intel Xeon).", "Together these used 4.9 vCPU-hours."]}}